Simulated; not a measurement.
{"material": "amorphous SiO₂/largely crystalline HfO₂ with an oxide layer of Tc", "family": "dipole layers between amorphous silica and largely crystalline hafnia", "design": {"dopant": "Tc", "codopant": null, "share": 50}, "added_cations_1e14_per_cm2": {"Tc": 7.26}, "method": "Learned potentials made this structure. NEP89 quenched the two films, and PET-MAD relaxed them, and then, with every mass set to 25 u, melted the middle of the stack at 5000 K, held it at 3200 K for 4.5 ps, cooled it to 1400 K in 9 ps and then to 100 K, and relaxed it. r²SCAN at 500 eV (PAW, Γ point, dipole correction) then relaxed it for up to 12 steps, towards 0.12 eV/Å. Atoms tagged 0 stayed where the potentials put them, and those tagged 2 moved as one body. The undoped stacks' and crystalline oxides' values were calculated beforehand in the DFT code, with the same PAW files. A threshold shift is the vacuum step of a blank, which is the same stack with a layer of HfO₂, less this stack's. In trials with Tc alone, no chain of bonds joined the silica to the hafnia in 8 of 11 cells. The shift of such a cell is that of two separate faces with the oxide between them, and not of a bonded gate stack.", "check_against_measurements": "This method missed its check: for six elements, differences between mean shifts were 0.32 V off, where 0.25 was allowed and predicting no change gives 0.44. That supports a large change's direction, and not its size. The other quantities are unchecked. No measured shift was compared for Tc.", "limits": "There is no silicon channel, gate metal or fixed charge, and the layer was put at the interface by hand. The potentials have no explicit long-range electrostatics. PET-MAD's energies favour large dipoles more than r²SCAN's do, so it probably exaggerates differences between layers. The slab's free faces can set its gap. The melt's height is fixed by an assumed volume for each oxide, which the added thickness mostly repeats.", "note": "This is one small glass. Its step scatters from glass to glass by 0.6 to 1.2 V, depending on the layer, so only the mean of many is a prediction. A state's shares are as the DFT code divides it among the atoms, and another division would give other shares.", "zero_of_the_shifts": "The blank only adds HfO₂ to HfO₂, which should shift nothing, yet its vacuum step lies 0.26 ± 0.05 V from that of the stack with no layer, for an unknown cause. So the zero of these shifts is unsure by about that much, and those from the blank were mostly more negative than the measured ones.", "left_out_of_the_mean_because": "the gap was under 0.2 eV", "r2SCAN": {"vacuum_step_hafnia_less_silica_eV": -2.852, "slab_gap_eV": 0.094, "highest_filled_state_shares": {"O": 0.96, "Si": 0.04, "Hf": 0.0, "Tc": 0.0}, "lowest_empty_state_shares": {"O": 0.47, "Si": 0.0, "Hf": 0.03, "Tc": 0.5}, "threshold_shift_V": 1.936, "largest_force_left_eV_per_angstrom": 1.044, "dopants": {"Tc": {"effective_coordination_number": 3.95, "oxygen_bond_angstrom": 1.724, "share_of_its_oxygens_on_Si": 0.0, "share_of_its_oxygens_on_Hf": 0.45}}, "Si_O_Si_bridges": 48, "oxygens_on_one_Si": 0, "O_O_bonds": 0}, "structure_from_the_learned_potentials": {"cell_angstrom": [10.5, 10.5, 33.0], "elements": "O O O O O O O O O O Si O O Si O Si O Si Si Si O O Si O Si Si O O O O O O O O O Si Si Si Si O O O O Si Si Si Si O O O O O O Si O Si Si Si O Si Si O O O Si O O O O O O O O O Hf O O Hf O O O O Hf Hf O Hf Hf O O O O O O O Hf Hf Hf O O O Hf O O O O Hf O O O O O Hf Hf O O O O Hf O O O Hf Hf O O Hf Hf O O O Hf O Hf O O Hf Hf O Hf O Hf O O O O Tc O Tc O O O O O Tc O O O O O O O O Tc Tc Tc O O Tc Tc O O O O O O O O O O O", "tags": "111111010110011001101100110001111110100000001100101011010100010101000000212212122222111121121111122112211112221212222211212122112222211111212211111111111111111111111111111111111111", "positions_angstrom": [[1.909, 5.53, 12.467], [3.232, 2.086, 10.966], [9.454, 10.227, 10.993], [1.433, 0.373, 10.002], [10.174, 4.811, 11.148], [0.272, 3.703, 13.564], [4.453, 9.65, 7.001], [10.037, 0.903, 13.289], [8.537, 1.467, 6.552], [8.71, 6.954, 11.025], [3.531, 5.457, 12.188], [7.376, 3.233, 5.239], [0.946, 4.693, 7.241], [3.688, 2.348, 12.501], [5.779, 0.028, 10.773], [6.876, 3.673, 9.162], [5.668, 2.308, 6.764], [5.917, 0.125, 12.39], [1.716, 1.934, 10.413], [7.638, 4.477, 6.28], [7.622, 4.644, 10.222], [6.958, 2.123, 9.662], [7.037, 1.801, 6.024], [3.736, 7.984, 9.06], [0.71, 2.12, 13.272], [10.432, 10.299, 9.738], [4.227, 7.091, 6.653], [0.634, 2.072, 6.832], [2.06, 8.692, 7.134], [9.131, 8.795, 13.034], [1.782, 4.828, 17.982], [3.849, 5.798, 10.597], [7.493, 0.366, 12.742], [0.694, 2.273, 11.591], [9.838, 6.235, 13.255], [10.15, 5.696, 7.265], [8.716, 7.275, 12.64], [1.544, 3.213, 7.57], [5.978, 0.838, 9.411], [6.539, 0.26, 5.647], [0.088, 8.867, 8.966], [5.784, 6.479, 8.63], [7.687, 3.846, 7.778], [4.573, 2.698, 7.89], [5.674, 7.602, 12.566], [4.739, 6.932, 9.814], [0.469, 8.68, 7.384], [9.09, 5.178, 6.139], [5.664, 7.617, 10.938], [5.279, 3.87, 8.805], [5.463, 9.17, 13.005], [10.352, 9.984, 6.609], [4.048, 3.952, 12.591], [9.043, 10.36, 12.557], [9.738, 0.863, 8.739], [0.323, 5.052, 12.641], [5.798, 6.813, 7.022], [9.011, 5.539, 10.279], [4.536, 1.378, 8.846], [9.944, 0.983, 7.139], [3.575, 8.362, 7.471], [0.377, 7.226, 17.92], [6.461, 5.6, 6.193], [2.397, 1.986, 13.42], [6.073, 9.755, 6.864], [4.96, 1.374, 12.868], [9.519, 5.755, 8.758], [6.605, 8.215, 6.712], [3.15, 3.108, 7.229], [6.627, 10.364, 8.28], [1.504, 2.949, 9.158], [10.481, 7.232, 6.867], [4.643, 1.265, 25.944], [9.916, 5.208, 24.066], [1.14, 7.986, 27.333], [1.138, 9.24, 25.75], [4.907, 7.305, 22.935], [6.389, 5.402, 26.233], [9.196, 3.197, 15.766], [1.143, 6.515, 25.945], [6.389, 4.027, 27.703], [8.137, 9.242, 25.75], [9.89, 5.404, 26.233], [4.642, 2.735, 27.335], [7.818, 7.426, 22.673], [1.309, 3.991, 23.668], [9.518, 1.396, 21.933], [4.652, 5.187, 21.616], [8.14, 6.518, 25.943], [7.138, 7.086, 13.1], [9.838, 4.069, 18.388], [1.143, 3.989, 25.753], [2.662, 2.579, 24.542], [6.346, 9.946, 23.912], [0.766, 4.606, 19.92], [1.087, 9.48, 23.545], [4.551, 9.245, 23.241], [2.892, 1.587, 27.761], [2.89, 4.028, 27.711], [3.816, 0.603, 21.942], [6.366, 5.979, 22.423], [9.885, 1.588, 27.76], [2.892, 6.839, 27.761], [3.298, 2.634, 19.501], [6.596, 5.021, 24.102], [1.712, 8.57, 18.908], [2.201, 7.564, 20.514], [6.39, 9.279, 27.708], [8.141, 1.27, 25.934], [4.64, 6.517, 25.942], [3.078, 0.103, 24.127], [9.888, 0.152, 26.234], [9.66, 6.324, 22.228], [6.389, 6.836, 27.76], [9.89, 6.838, 27.759], [4.646, 9.241, 25.748], [4.637, 3.99, 25.752], [2.89, 0.153, 26.233], [2.727, 5.444, 23.965], [0.954, 0.351, 22.041], [1.139, 1.265, 25.95], [2.965, 6.394, 22.106], [4.642, 7.986, 27.333], [9.846, 10.478, 24.165], [2.89, 9.279, 27.702], [8.14, 2.736, 27.329], [8.302, 3.747, 23.675], [8.153, 4.917, 22.028], [8.14, 3.994, 25.747], [6.395, 1.585, 27.758], [8.139, 7.987, 27.334], [9.889, 4.03, 27.704], [6.392, 0.15, 26.232], [5.277, 2.454, 23.527], [5.326, 9.189, 21.185], [2.199, 1.293, 20.69], [8.251, 9.214, 23.545], [8.631, 10.148, 21.936], [1.14, 2.738, 27.337], [7.865, 2.144, 22.713], [2.891, 5.4, 26.238], [9.885, 9.28, 27.705], [10.216, 2.779, 23.32], [8.617, 1.328, 19.975], [2.312, 9.744, 14.354], [3.757, 1.841, 23.381], [7.758, 10.307, 17.585], [4.357, 3.95, 20.077], [3.037, 7.454, 17.7], [2.642, 8.282, 23.068], [5.604, 3.062, 20.796], [9.98, 6.047, 20.309], [1.581, 6.266, 15.548], [2.006, 0.279, 15.643], [2.738, 4.989, 20.371], [7.778, 9.225, 19.882], [0.856, 1.553, 15.189], [3.457, 0.97, 16.138], [9.335, 8.512, 15.924], [2.767, 2.868, 22.2], [0.555, 2.637, 20.56], [7.414, 2.805, 17.751], [9.334, 7.21, 16.988], [6.22, 8.46, 19.876], [9.048, 2.868, 17.388], [1.44, 9.775, 16.969], [6.324, 6.784, 20.286], [8.867, 0.023, 18.815], [2.555, 5.955, 16.876], [9.862, 1.3, 17.713], [7.985, 7.364, 18.018], [3.931, 5.237, 16.264], [10.276, 9.527, 19.139], [1.029, 5.273, 22.055], [10.271, 8.07, 23.113], [4.444, 6.586, 12.997], [9.174, 5.786, 16.115], [5.032, 4.688, 18.747], [5.396, 8.738, 18.454], [2.387, 10.336, 19.458]]}, "structure_after_r2SCAN": {"cell_angstrom": [10.5, 10.5, 33.0], "elements": "O O O O O O O O O O Si O O Si O Si O Si Si Si O O Si O Si Si O O O O O O O O O Si Si Si Si O O O O Si Si Si Si O O O O O O Si O Si Si Si O Si Si O O O Si O O O O O O O O O Hf O O Hf O O O O Hf Hf O Hf Hf O O O O O O O Hf Hf Hf O O O Hf O O O O Hf O O O O O Hf Hf O O O O Hf O O O Hf Hf O O Hf Hf O O O Hf O Hf O O Hf Hf O Hf O Hf O O O O Tc O Tc O O O O O Tc O O O O O O O O Tc Tc Tc O O Tc Tc O O O O O O O O O O O", "tags": "111111010110011001101100110001111110100000001100101011010100010101000000212212122222111121121111122112211112221212222211212122112222211111212211111111111111111111111111111111111111", "positions_angstrom": [[1.895, 5.59, 12.48], [3.197, 2.076, 11.001], [9.472, 10.235, 11.015], [1.428, 0.364, 10.014], [10.171, 4.882, 11.124], [0.204, 3.767, 13.496], [4.453, 9.65, 7.001], [10.045, 0.936, 13.312], [8.537, 1.467, 6.552], [8.686, 6.992, 11.024], [3.517, 5.473, 12.19], [7.376, 3.233, 5.239], [0.946, 4.693, 7.241], [3.626, 2.349, 12.534], [5.767, 0.05, 10.788], [6.876, 3.673, 9.162], [5.668, 2.308, 6.764], [5.894, 0.148, 12.397], [1.706, 1.926, 10.388], [7.638, 4.477, 6.28], [7.611, 4.66, 10.227], [6.958, 2.124, 9.669], [7.037, 1.801, 6.024], [3.736, 7.984, 9.06], [0.638, 2.204, 13.156], [10.426, 10.296, 9.734], [4.227, 7.091, 6.653], [0.634, 2.072, 6.832], [2.06, 8.692, 7.134], [9.099, 8.832, 13.075], [0.34, 5.881, 18.285], [3.851, 5.794, 10.606], [7.478, 0.408, 12.745], [0.638, 2.317, 11.517], [9.815, 6.286, 13.267], [10.15, 5.696, 7.265], [8.69, 7.315, 12.633], [1.544, 3.213, 7.57], [5.978, 0.838, 9.411], [6.539, 0.26, 5.647], [0.088, 8.867, 8.966], [5.784, 6.479, 8.63], [7.687, 3.846, 7.778], [4.573, 2.698, 7.89], [5.657, 7.618, 12.558], [4.735, 6.93, 9.806], [0.469, 8.68, 7.384], [9.09, 5.178, 6.139], [5.648, 7.628, 10.938], [5.279, 3.87, 8.805], [5.454, 9.187, 13.012], [10.352, 9.984, 6.609], [3.977, 3.956, 12.632], [9.028, 10.392, 12.562], [9.738, 0.863, 8.739], [0.304, 5.133, 12.602], [5.798, 6.813, 7.022], [8.983, 5.576, 10.263], [4.536, 1.378, 8.846], [9.944, 0.983, 7.139], [3.575, 8.362, 7.471], [-1.0, 8.442, 18.41], [6.461, 5.6, 6.193], [2.294, 1.997, 13.436], [6.073, 9.755, 6.864], [4.903, 1.371, 12.906], [9.519, 5.755, 8.758], [6.605, 8.215, 6.712], [3.15, 3.108, 7.229], [6.627, 10.364, 8.28], [1.504, 2.949, 9.158], [10.481, 7.232, 6.867], [3.404, 2.502, 26.307], [8.639, 6.471, 24.425], [-0.098, 9.223, 27.696], [-0.1, 10.477, 26.113], [3.748, 8.453, 23.574], [5.151, 6.638, 26.596], [8.961, 4.77, 15.874], [-0.096, 7.751, 26.309], [5.15, 5.264, 28.066], [6.898, 10.479, 26.114], [8.652, 6.64, 26.596], [3.404, 3.971, 27.698], [6.552, 8.67, 23.066], [0.013, 5.258, 24.017], [8.21, 2.686, 22.262], [3.32, 6.625, 21.883], [6.902, 7.754, 26.306], [7.12, 7.105, 13.101], [8.386, 5.334, 18.708], [-0.095, 5.226, 26.116], [1.416, 3.84, 24.82], [5.156, 11.229, 24.368], [-0.585, 5.904, 20.229], [-0.166, 10.761, 23.866], [3.368, 10.291, 23.999], [1.654, 2.824, 28.124], [1.652, 5.265, 28.075], [2.499, 2.16, 22.057], [5.112, 7.196, 22.751], [8.647, 2.825, 28.124], [1.654, 8.075, 28.124], [2.017, 3.914, 19.813], [5.328, 6.236, 24.441], [0.421, 9.713, 19.226], [0.912, 8.874, 20.93], [5.151, 10.515, 28.072], [6.902, 2.507, 26.298], [3.402, 7.754, 26.305], [1.828, 1.352, 24.406], [8.65, 1.389, 26.597], [8.368, 7.595, 22.607], [5.151, 8.073, 28.123], [8.652, 8.075, 28.122], [3.408, 10.478, 26.111], [3.399, 5.226, 26.115], [1.652, 1.389, 26.596], [1.428, 6.694, 24.332], [-0.299, 1.698, 22.436], [-0.099, 2.502, 26.313], [1.609, 7.656, 22.47], [3.404, 9.223, 27.696], [8.611, 11.715, 24.526], [1.652, 10.516, 28.065], [6.902, 3.973, 27.692], [7.024, 4.997, 24.037], [6.884, 6.161, 22.387], [6.902, 5.231, 26.11], [5.156, 2.822, 28.121], [6.901, 9.224, 27.697], [8.65, 5.267, 28.068], [5.154, 1.386, 26.596], [3.932, 3.627, 23.83], [4.0, 10.554, 21.916], [0.773, 2.657, 20.938], [7.021, 10.477, 23.892], [7.386, 11.406, 22.255], [-0.098, 3.975, 27.7], [6.565, 3.406, 23.034], [1.653, 6.637, 26.601], [8.647, 10.516, 28.069], [8.922, 4.039, 23.657], [7.32, 2.668, 20.188], [2.092, 10.048, 14.987], [2.398, 3.064, 23.586], [6.193, 11.885, 17.826], [3.017, 5.291, 20.38], [1.756, 8.33, 18.27], [1.426, 9.512, 23.498], [4.278, 4.493, 21.177], [8.633, 7.3, 20.675], [0.199, 7.582, 16.03], [1.67, 0.784, 16.036], [1.392, 6.285, 20.645], [6.161, 10.832, 20.104], [0.652, 1.945, 15.289], [3.054, 1.512, 16.658], [8.108, 9.784, 16.29], [1.342, 4.24, 22.527], [-0.867, 3.946, 20.847], [6.405, 4.457, 16.916], [8.005, 8.511, 17.38], [4.73, 9.953, 20.448], [8.041, 4.465, 17.245], [0.741, 10.573, 17.379], [5.045, 8.278, 20.709], [7.493, 1.604, 18.829], [1.208, 7.018, 17.23], [8.507, 2.728, 17.742], [6.642, 8.746, 18.346], [2.501, 6.264, 16.502], [8.598, 10.806, 19.013], [-0.261, 6.564, 22.401], [9.034, 9.35, 23.424], [4.438, 6.593, 13.005], [7.787, 7.051, 16.549], [3.707, 5.993, 19.039], [3.67, 10.171, 19.186], [0.578, 11.618, 19.832]]}, "run_times": ["melt and quench of 2 cells with the learned potential PET-MAD, 64 runs (180 atoms): 2,883 to 8,793 s each on 4 vCPUs (AMD EPYC, Intel Xeon).", "r²SCAN relaxation, 114 runs (180 atoms): 167 to 1,161 s each on 16 vCPUs (AMD EPYC, Intel Xeon).", "HSE06 single point, 4 runs (180 atoms): 916 to 1,909 s each on 16 vCPUs (AMD EPYC, Intel Xeon).", "r²SCAN relaxation (180 atoms): 895 s on 16 vCPUs (AMD EPYC)."]}